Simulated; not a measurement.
{"formula": "K4FeP2S8", "space_group": "P-1", "property": "orbital make-up of the electronic states", "method": {"name": "r²SCAN+rVV10, with Löwdin's projections of the states", "program": "our DFT code", "known_error": "In our tests on 61 crystals, our DFT code and VASP agreed within 0.05 eV on a centre and 1 point on a share nine times in ten, but another choice of orbitals often changes a share by 10 to 60% of itself, and typically moves a centre by 0.1 eV, or by 0.3 for an early metal's d and 0.7 for a metal's p."}, "notes": ["Our DFT code projects the states on free atoms' orbitals, made orthogonal by Löwdin's method, and our own script averages over energy, so counts and shares are approximate.", "A shell's centre is the mean energy of the middle 80% of its filled states, over all its element's atoms, and its marks are the means around their 10% and 90% points. Its count includes its share of the bonds, so a formally empty shell has one too.", "Energies are from the valence-band top, and states are counted down to −12 eV, or −17 for K 3p, P 3p and S 3p. A shell may have gaps between its marks, so its centre is a mean and needn't be a level. Weight in a distant band can pull a mark far out, and the centre too.", "The shares of the highest filled and the lowest empty state are means over any states that are degenerate with them. Those within 0.3 eV can differ, since a flatter band nearby can outweigh that state.", "The rest of the states lies in shells that aren't named, such as most elements' outer s, or in no orbital, as between the atoms. Most metals' empty p shells aren't projected on, so their neighbours' counts and shares take in part of that weight.", "The remaining notes are on the crystal's structure and ground state.", "Without a U, the gap in r²SCAN+rVV10 of a compound with moments on an open d shell can be several times too narrow.", "r²SCAN+rVV10 can choose the wrong magnetic order, or give one to a crystal that really has none."], "caution": "The crystal's structure or ground state is in some doubt; see the notes after the results.", "structure": {"cell": {"a": 6.369, "b": 6.899, "c": 8.867, "alpha": 87.44, "beta": 79.42, "gamma": 82.73}, "sites": [["K", "2i", 0.2694, 0.771, 0.5036], ["K", "2i", 0.2952, 0.3304, 0.1346], ["Fe", "1a", 0, 0, 0], ["P", "2i", 0.1681, 0.2641, 0.7333], ["S", "2i", 0.1424, 0.8001, 0.1714], ["S", "2i", 0.2271, 0.5213, 0.8048], ["S", "2i", 0.231, 0.245, 0.5021], ["S", "2i", 0.3187, 0.0325, 0.8499]], "relaxed_in": "r²SCAN+rVV10", "starting_structure": "a calculated one from the Open Quantum Materials Database"}, "values": {"filled_shells": {"K 3p": {"electrons_per_atom": 6.0, "centre_eV": -13.73, "lower_mark_eV": -14.0, "upper_mark_eV": -13.3}, "Fe 3d": {"electrons_per_atom": 6.6, "centre_eV": -1.54, "lower_mark_eV": -3.9, "upper_mark_eV": -0.1}, "P 3p": {"electrons_per_atom": 2.8, "centre_eV": null, "lower_mark_eV": null, "upper_mark_eV": -4.9}, "S 3p": {"electrons_per_atom": 4.8, "centre_eV": -2.96, "lower_mark_eV": -6.2, "upper_mark_eV": -1.3}}, "shares_within_0.3_eV_of_the_valence_band_top_percent": {"Fe 3d": 82, "S 3p": 7, "P 3p": 1, "the rest": 9}, "shares_within_0.3_eV_of_the_conduction_band_bottom_percent": {"S 3p": 43, "Fe 3d": 42, "P 3p": 2, "the rest": 12}, "shares_of_the_highest_filled_state_percent": {"Fe 3d": 82, "S 3p": 8, "P 3p": 1, "the rest": 9}, "shares_of_the_lowest_empty_state_percent": {"Fe 3d": 42, "S 3p": 41, "P 3p": 3, "the rest": 13}, "other_spins_edge_below_the_valence_band_top_eV": 0.66, "other_spins_edge_above_the_conduction_band_bottom_eV": 0.54, "top_and_bottom_have_opposite_spins": true}, "ground_state": {"method": "r²SCAN+rVV10", "program": "our DFT code", "energy_above_hull_meV_per_atom": 39, "magnetic_order": "ferromagnetic", "kind_of_order_is_decided_in_this_method": false}, "notes_on_the_results": {"notes": ["Part of P 3p lies far down, among the s bands, which pull its lower mark down to −13.7 eV, and can pull its centre too, which comes out at −8.19 eV, so neither is given as a value.", "The highest energy at which K 3p holds most of the states is −13.37 eV, with no empty range between that and the next filled states.", "The remaining notes are on the crystal's structure and ground state.", "The magnetic order is undecided, since the lowest states are too close to rank with confidence.", "The gap depends on the order: in r²SCAN+rVV10 and on the same k-points, another state, with opposed spins and no net moment, has a gap that is 0.08 eV wider."]}, "run_times": {"this_property": ["Our DFT code, r²SCAN+rVV10 single point with density of states (15 atoms, 48 k-points, 504-point k-mesh for the density of states, spin-polarised): 2.5 min on 16 vCPUs (Intel Xeon)."]}}